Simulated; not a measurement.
{"formula": "C14H19CrNO2S2", "space_group": "P-1", "property": "orbital make-up of the electronic states", "method": {"name": "r²SCAN+rVV10, with Löwdin's projections of the states", "program": "our DFT code", "known_error": "In our tests on 61 crystals, our DFT code and VASP agreed within 0.05 eV on a centre and 1 point on a share nine times in ten, but another choice of orbitals often changes a share by 10 to 60% of itself, and typically moves a centre by 0.1 eV, or by 0.3 for an early metal's d and 0.7 for a metal's p."}, "notes": ["Our DFT code projects the states on free atoms' orbitals, made orthogonal by Löwdin's method, and our own script averages over energy, so counts and shares are approximate.", "A shell's centre is the mean energy of the middle 80% of its filled states, over all its element's atoms, and its marks are the means around their 10% and 90% points. Its count includes its share of the bonds, so a formally empty shell has one too.", "Energies are from the valence-band top, and states are counted down to −12 eV. A shell may have gaps between its marks, so its centre is a mean and needn't be a level. Weight in a distant band can pull a mark far out, and the centre too.", "The shares of the highest filled and the lowest empty state are means over any states that are degenerate with them. Those within 0.3 eV can differ, since a flatter band nearby can outweigh that state.", "The rest of the states lies in shells that aren't named, such as most elements' outer s, or in no orbital, as between the atoms. Most metals' empty p shells aren't projected on, so their neighbours' counts and shares take in part of that weight.", "The remaining notes are on the crystal's structure and ground state.", "In a crystal of molecules, the gap in r²SCAN+rVV10 was typically 35 to 45% narrower than by G₀W₀ in our tests."], "caution": "Some of these results are doubtful; see the notes after them.", "values": {"filled_shells": {"N 2p": {"electrons_per_atom": 3.4, "centre_eV": -6.36, "lower_mark_eV": -11.5, "upper_mark_eV": -1.3}, "H 1s": {"electrons_per_atom": 0.7, "centre_eV": -5.95, "lower_mark_eV": -9.9, "upper_mark_eV": -3.8}, "Cr 3d": {"electrons_per_atom": 5.1, "centre_eV": -1.88, "lower_mark_eV": -6.2, "upper_mark_eV": -0.1}, "C 2p": {"electrons_per_atom": 2.8, "centre_eV": -5.6, "lower_mark_eV": -9.0, "upper_mark_eV": -2.9}, "O 2p": {"electrons_per_atom": 4.5, "centre_eV": -6.39, "lower_mark_eV": -9.2, "upper_mark_eV": -3.1}, "S 3p": {"electrons_per_atom": 4.2, "centre_eV": -2.83, "lower_mark_eV": -6.5, "upper_mark_eV": -1.1}}, "shares_within_0.3_eV_of_the_valence_band_top_percent": {"Cr 3d": 50, "C 2p": 18, "O 2p": 11, "S 3p": 9, "N 2p": 9, "H 1s": 1, "the rest": 2}, "shares_within_0.3_eV_of_the_conduction_band_bottom_percent": {"Cr 3d": 41, "C 2p": 25, "S 3p": 22, "O 2p": 5, "H 1s": 1, "the rest": 6}, "shares_of_the_highest_filled_state_percent": {"Cr 3d": 50, "C 2p": 18, "O 2p": 11, "S 3p": 10, "N 2p": 8, "H 1s": 1, "the rest": 2}, "shares_of_the_lowest_empty_state_percent": {"Cr 3d": 42, "C 2p": 25, "S 3p": 20, "O 2p": 5, "H 1s": 1, "the rest": 7}}, "structure": {"cell": {"a": 7.601, "b": 9.873, "c": 10.007, "alpha": 79.55, "beta": 82.88, "gamma": 82.6}, "sites": [["N", "2i", 0.124, 0.2505, 0.146], ["H", "2i", 0.0203, 0.0715, 0.1321], ["H", "2i", 0.039, 0.4862, 0.8739], ["H", "2i", 0.0648, 0.8421, 0.5871], ["H", "2i", 0.0427, 0.3308, 0.3208], ["H", "2i", 0.0859, 1.0007, 0.6375], ["H", "2i", 0.0812, 0.5699, 0.2417], ["H", "2i", 0.1278, 0.0482, 0.3655], ["H", "2i", 0.1901, 0.5369, 0.0824], ["H", "2i", 0.2011, 0.7311, 0.9435], ["H", "2i", 0.2357, 0.6893, 0.7767], ["H", "2i", 0.2484, 0.6796, 0.3554], ["H", "2i", 0.2964, 0.8473, 0.8067], ["H", "2i", 0.2766, 0.8435, 0.1086], ["H", "2i", 0.3227, 0.4014, 0.3617], ["H", "2i", 0.3545, 0.227, 0.3356], ["H", "2i", 0.4285, 0.3603, 0.2043], ["H", "2i", 0.4282, 0.7793, 0.522], ["H", "2i", 0.4283, -0.0058, 0.6217], ["H", "2i", 0.4753, 0.0433, 0.1223], ["Cr", "2i", 0.3934, 0.2426, 0.7424], ["C", "2i", 0.0078, 0.9125, 0.6575], ["C", "2i", 0.0136, 0.8461, 0.8066], ["C", "2i", 0.0906, 0.5024, 0.1654], ["C", "2i", 0.141, 0.3539, 0.2334], ["C", "2i", 0.1974, 0.7735, 0.8353], ["C", "2i", 0.2055, 0.2595, 0.644], ["C", "2i", 0.2121, 0.2486, 0.0227], ["C", "2i", 0.3235, 0.3341, 0.2863], ["C", "2i", 0.3209, 0.7691, 0.3274], ["C", "2i", 0.3339, 0.8566, 0.1983], ["C", "2i", 0.3625, 0.4234, 0.6645], ["C", "2i", 0.4157, 0.8228, 0.4163], ["C", "2i", 0.4388, 0.9624, 0.2055], ["C", "2i", 0.4911, 0.9418, 0.3401], ["O", "2i", 0.0872, 0.2759, 0.5774], ["O", "2i", 0.3348, 0.5371, 0.6092], ["S", "2i", 0.1722, 0.1446, 0.9121], ["S", "2i", 0.3772, 0.3473, 0.9442]], "relaxed_in": "r²SCAN+rVV10", "starting_structure": "a measured one from the Crystallography Open Database"}, "ground_state": {"method": "r²SCAN+rVV10", "program": "our DFT code", "energy_above_hull_meV_per_atom": 192, "magnetic_order": "none"}, "notes_on_the_results": {"notes": ["What a shell has below the lowest energy that is counted, as in the 2s bands of N, O and F, is left out, so its count can be short. That limit may run through a band here, so the marks and centres of N 2p may depend on it.", "The remaining notes are on the crystal's structure and ground state.", "Its volume ends 5% smaller than in the measured structure from which it began. The calculation leaves out thermal and zero-point expansion."]}, "run_times": {"this_property": ["Our DFT code, r²SCAN+rVV10 single point with density of states (78 atoms, 36 k-points, 288-point k-mesh for the density of states): 3.0 min on 16 vCPUs (AMD EPYC)."]}}